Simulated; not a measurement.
{"formula": "CaAl12O19", "space_group": "P6_3/mmc", "property": "spin–orbit splittings at the band edges", "method": {"name": "r²SCAN with spin–orbit coupling", "program": "dft", "known_error": "In our tests on 11 semiconductors with no atom heavier than tellurium, r²SCAN's split-off energies were typically 5% under the measured ones (in Carrier and Wei, arXiv:cond-mat/0403409), while its gaps are usually too narrow, and its spin splittings have had only one test against measurement (Sakano et al., arXiv:1205.3005)."}, "notes": ["The bands, and so the gap, were made self-consistent with spin–orbit coupling, with no atom moved.", "The crystal has an inversion, which with time reversal keeps every level twofold, so no band's spins are split.", "The remaining notes are on the crystal's structure and ground state.", "The gap in r²SCAN is typically 20 to 30% too narrow, by our tests."], "values": {"r²SCAN_gap_without_the_coupling_eV": 5.42, "r²SCAN_gap_with_the_coupling_eV": 5.42, "valence_top_at": "Γ", "conduction_bottom_at": "Γ", "valence_spin_splitting_meV": 0, "valence_spin_splitting_coefficient_α_eV_Å": 0, "conduction_spin_splitting_meV": 0, "conduction_spin_splitting_coefficient_α_eV_Å": 0}, "structure": {"cell": {"a": 5.562, "c": 21.818}, "sites": [["Ca", "2c", "1/3", "2/3", 0.25], ["Al", "2a", 0, 0, 0], ["Al", "2b", 0, 0, 0.25], ["Al", "4f", "1/3", "2/3", 0.5283], ["Al", "4f", "1/3", "2/3", 0.6912], ["Al", "12k", 0.1683, 0.3366, 0.1095], ["O", "4e", 0, 0, 0.1502], ["O", "4f", "1/3", "2/3", 0.0546], ["O", "6h", 0.8184, 0.6368, 0.25], ["O", "12k", 0.155, 0.31, 0.5523], ["O", "12k", 0.4966, 0.9932, 0.1494]], "relaxed_in": "r²SCAN", "starting_structure": "a calculated one from the Materials Project"}, "ground_state": {"method": "r²SCAN", "program": "dft", "energy_above_hull_meV_per_atom": 2, "magnetic_order": "none"}, "notes_on_the_results": {"notes": ["Without the coupling, neither edge is a threefold level that lies clear of the other bands, so no split-off energy is given."]}, "run_times": {"this_property": ["r²SCAN+SOC single point with band energies (64 atoms, 32 k-points, with a search for the band edges): 17 min on 16 vCPUs (AMD EPYC)."]}}